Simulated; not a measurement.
{"material": "amorphous Ga₀.₆Ta₀.₄O₁.₁₆N₀.₅ on GaN", "family": "amorphous insulators on GaN and silicon carbide", "design": {"channel": "GaN", "host": "Ga", "guest": "Ta", "share": 0.4, "nitrogen": 0.3}, "what": "one cell of amorphous Ga₀.₆Ta₀.₄O₁.₁₆N₀.₅", "formula": "Ga26Ta17N21O50", "method": "Quenched from the melt with the learned potential PET-MAD, which also gave the vibrations, and relaxed with its cell in r²SCAN (our DFT code). The gap with vibrations is from one snapshot, so its difference from the gap at rest is noisy. A gap is at Γ. It passes over one filled level for every 20 anions, and up to as many empty ones that are spread over fewer than ten atoms. The optical permittivity is from r²SCAN in VASP.", "check_against_measurements": {"summary": "Barriers for holes were compared with 18 photoemission values from three groups, mostly of simple oxides on GaN. A change of insulator within one group's values was 0.63 eV off, against 1.03 eV for predicting no change, but among the metal oxides alone it was hardly better than predicting no change. Barriers for electrons failed the same check (1.6 eV off, no better than no change), and oxynitrides, the interface's own dipole and the other properties are unchecked.", "properties": {"barrier for holes": {"bar": "missed, with an error in a change of 0.63 eV, where 0.5 was allowed and predicting no change gives 1.03", "least_change_taken_as_resolved": "0.65 eV"}}, "failed": {"barrier for electrons": "an error in a change of 1.63 eV, against a bar of 0.50 and 1.60 for predicting no change"}}, "known_limit": "Against 12 measured cases on GaN and SiC, ten of this method's conduction edges were within about 0.8 eV, as often high as low. MgO's was about 3 eV too low, and that of an oxide of Al and Ti 1.5 eV too high. So a change in the barrier for electrons between insulators was no better than predicting none.", "caveats": ["By our own rule, a cell is partly crystallised if its cations' strongest Bragg peak is over half a perfect crystal's. Glassy ones have 0.15 to 0.4 of it, and some lie between.", "The hybrid's gaps of these glasses can miss those of real films by about 2 eV either way. Silica's is 9.9 eV against a measured 8.9 (Afanas'ev and Stesmans, 2000), and MgO's barriers on GaN are 2.3 eV for holes and 0.1 for electrons, against a measured 1.2 and 2.8 (Supardan and colleagues, 2019)."], "quench_ps": 14.7, "partly_crystallised": false, "density_g_cm3": 6.488, "optical_permittivity_zz": 4.474, "gap_ev": {"r2scan": 3.222, "hse06": 4.16, "dielectric_dependent_pbe0": 4.678, "dielectric_dependent_pbe0_with_vibrations": 4.456}, "cations": {"Ga": {"anions_around": 4.385, "median_bond_angstrom": 1.918}, "Ta": {"anions_around": 5.588, "median_bond_angstrom": 1.996}}, "largest_force_left_ev_angstrom": 0.058, "structure_from_learned_potential": {"lattice_angstrom": [[11.546, 0.0, 0.0], [0.0, 11.546, 0.0], [0.0, 0.0, 11.546]], "sites_fractional": [["Ga", 0.0735, 0.5767, 0.502], ["O", 0.5644, 0.7916, 0.6671], ["O", 0.3324, 0.5885, 0.2931], ["O", 0.9845, 0.2891, 0.0585], ["N", 0.3142, 0.83, 0.6947], ["O", 0.9251, 0.1329, 0.6311], ["Ga", 0.3743, 0.8918, 0.8381], ["Ga", 0.8901, 0.7424, 0.3806], ["N", 0.4037, 0.0533, 0.8477], ["Ta", 0.7382, 0.971, 0.4916], ["N", 0.1322, 0.0482, 0.6496], ["O", 0.8216, 0.6138, 0.0601], ["Ta", 0.5177, 0.1653, 0.8097], ["Ta", 0.7828, 0.6404, 0.9057], ["O", 0.5627, 0.9352, 0.4858], ["O", 0.3848, 0.8115, 0.1489], ["O", 0.7437, 0.8133, 0.4135], ["Ta", 0.2303, 0.823, 0.08], ["O", 0.573, 0.4448, 0.6358], ["O", 0.7485, 0.3832, 0.4604], ["Ga", 0.1764, 0.5866, 0.2432], ["Ga", 0.1861, 0.8542, 0.3599], ["N", 0.0643, 0.3221, 0.7385], ["O", 0.2084, 0.6517, 0.5627], ["Ga", 0.3603, 0.1802, 0.2467], ["Ga", 0.6952, 0.0659, 0.0182], ["O", 0.0011, 0.0684, 0.1562], ["N", 0.7507, 0.8065, 0.8845], ["O", 0.2671, 0.4736, 0.7059], ["N", 0.5809, 0.6289, 0.2458], ["O", 0.4427, 0.2949, 0.1711], ["N", 0.244, 0.9112, 0.9429], ["O", 0.0966, 0.4605, 0.9551], ["O", 0.1306, 0.439, 0.2109], ["Ga", 0.2456, 0.549, 0.9774], ["Ta", 0.2934, 0.6394, 0.7108], ["O", 0.8908, 0.9918, 0.4416], ["N", 0.8463, 0.42, 0.8965], ["O", 0.9703, 0.712, 0.5125], ["Ga", 0.3222, 0.6542, 0.4396], ["Ga", 0.6848, 0.5698, 0.1377], ["O", 0.6453, 0.5831, 0.8193], ["Ta", 0.1443, 0.3105, 0.0769], ["N", 0.6697, 0.1025, 0.859], ["N", 0.2131, 0.6589, 0.8553], ["N", 0.142, 0.0063, 0.4107], ["Ta", 0.4284, 0.8551, 0.5558], ["Ga", 0.1648, 0.8998, 0.6915], ["O", 0.9915, 0.4915, 0.3847], ["O", 0.6778, 0.12, 0.4664], ["Ga", 0.0658, 0.7304, 0.8703], ["Ga", 0.9299, 0.6798, 0.6696], ["Ga", 0.0481, 0.1615, 0.7405], ["Ta", 0.8422, 0.4328, 0.3392], ["O", 0.7422, 0.2578, 0.6792], ["Ga", 0.6618, 0.6774, 0.3693], ["N", 0.7559, 0.9723, 0.6571], ["O", 0.4304, 0.6601, 0.5638], ["Ta", 0.7962, 0.1194, 0.7416], ["Ga", 0.775, 0.3623, 0.0307], ["Ga", 0.4386, 0.6477, 0.1772], ["O", 0.0409, 0.8091, 0.7305], ["Ga", 0.6238, 0.8347, 0.9848], ["O", 0.3453, 0.0631, 0.1205], ["O", 0.0421, 0.8104, 0.0093], ["O", 0.1792, 0.1817, 0.9816], ["O", 0.4444, 0.6068, 0.7674], ["N", 0.1832, 0.2271, 0.2317], ["O", 0.5323, 0.1903, 0.6459], ["N", 0.4117, 0.5634, 0.0302], ["N", 0.9405, 0.6323, 0.8389], ["O", 0.2836, 0.2347, 0.6279], ["N", 0.6067, 0.9542, 0.0857], ["N", 0.1461, 0.9064, 0.1952], ["O", 0.6239, 0.4372, 0.0475], ["O", 0.1932, 0.6558, 0.0982], ["Ta", 0.6304, 0.3149, 0.5633], ["N", 0.1775, 0.4358, 0.4711], ["Ta", 0.9685, 0.9044, 0.1218], ["Ta", 0.9878, 0.4555, 0.8292], ["Ta", 0.4965, 0.1078, 0.448], ["O", 0.7834, 0.4258, 0.1873], ["O", 0.0952, 0.2193, 0.4793], ["O", 0.8109, 0.6061, 0.3367], ["Ta", 0.0975, 0.337, 0.3586], ["O", 0.3808, 0.0173, 0.5542], ["O", 0.2833, 0.3918, 0.0251], ["O", 0.6238, 0.6755, 0.0196], ["O", 0.3373, 0.1803, 0.4106], ["O", 0.0058, 0.534, 0.6523], ["O", 0.6414, 0.6069, 0.5051], ["O", 0.5331, 0.277, 0.4409], ["Ga", 0.505, 0.6355, 0.9158], ["Ga", 0.2928, 0.072, 0.9679], ["O", 0.7717, 0.2024, 0.0604], ["N", 0.4813, 0.2933, 0.9051], ["Ta", 0.1878, 0.3586, 0.6246], ["N", 0.4852, 0.0587, 0.2975], ["Ga", 0.7115, 0.8363, 0.7323], ["O", 0.1245, 0.6948, 0.3482], ["Ga", 0.0168, 0.0635, 0.5122], ["Ga", 0.9223, 0.1459, 0.0269], ["Ta", 0.4617, 0.3832, 0.0387], ["Ga", 0.2421, 0.1079, 0.5248], ["N", 0.3341, 0.8174, 0.4248], ["O", 0.9278, 0.1278, 0.8572], ["O", 0.4853, 0.7993, 0.9022], ["O", 0.8508, 0.9856, 0.0361], ["Ga", 0.13, 0.0716, 0.2581], ["O", 0.915, 0.819, 0.2425], ["O", 0.9384, 0.2981, 0.3204], ["Ta", 0.5901, 0.617, 0.6541], ["Ga", 0.4717, 0.9671, 0.1662], ["O", 0.7678, 0.695, 0.6702]]}, "structure_after_r2scan": {"lattice_angstrom": [[11.906, 0.231, -0.114], [0.231, 11.357, 0.067], [-0.114, 0.067, 11.33]], "sites_fractional": [["Ga", 0.0789, 0.5839, 0.5023], ["O", 0.5604, 0.7817, 0.6669], ["O", 0.3414, 0.5746, 0.2983], ["O", 0.9906, 0.285, 0.0562], ["N", 0.3194, 0.8269, 0.6975], ["O", 0.9182, 0.12, 0.6303], ["Ga", 0.3854, 0.8984, 0.8307], ["Ga", 0.8807, 0.7667, 0.3994], ["N", 0.4155, 0.0594, 0.8451], ["Ta", 0.7278, 0.9663, 0.4938], ["N", 0.1272, 0.0442, 0.6613], ["O", 0.8144, 0.6222, 0.0657], ["Ta", 0.5195, 0.1725, 0.8006], ["Ta", 0.7879, 0.6337, 0.9034], ["O", 0.5569, 0.9383, 0.4909], ["O", 0.3876, 0.8031, 0.1524], ["O", 0.7285, 0.8252, 0.3874], ["Ta", 0.2398, 0.8496, 0.0734], ["O", 0.5613, 0.4295, 0.6147], ["O", 0.7447, 0.3799, 0.4477], ["Ga", 0.1915, 0.5886, 0.2388], ["Ga", 0.191, 0.8567, 0.3637], ["N", 0.0575, 0.3242, 0.7366], ["O", 0.207, 0.6591, 0.5754], ["Ga", 0.3471, 0.1872, 0.2604], ["Ga", 0.6991, 0.0619, 0.0246], ["O", 0.9923, 0.0695, 0.1653], ["N", 0.7454, 0.803, 0.8762], ["O", 0.268, 0.4677, 0.712], ["N", 0.5862, 0.6301, 0.2409], ["O", 0.4331, 0.2732, 0.1577], ["N", 0.2325, 0.9201, 0.9081], ["O", 0.0906, 0.4608, 0.9558], ["O", 0.1372, 0.4438, 0.2083], ["Ga", 0.2546, 0.5559, 0.9857], ["Ta", 0.2946, 0.6331, 0.7154], ["O", 0.8877, 0.951, 0.4618], ["N", 0.8439, 0.4326, 0.8975], ["O", 0.992, 0.7253, 0.5048], ["Ga", 0.3097, 0.6484, 0.4422], ["Ga", 0.6803, 0.5645, 0.1312], ["O", 0.6824, 0.5871, 0.7709], ["Ta", 0.1423, 0.3191, 0.0694], ["N", 0.6678, 0.1154, 0.865], ["N", 0.2139, 0.6584, 0.8593], ["N", 0.1327, 0.0077, 0.4203], ["Ta", 0.4251, 0.8492, 0.5605], ["Ga", 0.1743, 0.9065, 0.7416], ["O", 0.9954, 0.4934, 0.3885], ["O", 0.6759, 0.1169, 0.4511], ["Ga", 0.0669, 0.7258, 0.8783], ["Ga", 0.9455, 0.7052, 0.6662], ["Ga", 0.0354, 0.1625, 0.7393], ["Ta", 0.8478, 0.4395, 0.3403], ["O", 0.7344, 0.255, 0.669], ["Ga", 0.6666, 0.6782, 0.3658], ["N", 0.7306, 0.9854, 0.6619], ["O", 0.4192, 0.6449, 0.5689], ["Ta", 0.7891, 0.1188, 0.7443], ["Ga", 0.7735, 0.3616, 0.0283], ["Ga", 0.4388, 0.6435, 0.1906], ["O", 0.0486, 0.815, 0.7399], ["Ga", 0.6285, 0.8293, 0.9817], ["O", 0.3302, 0.0055, 0.0915], ["O", 0.0555, 0.8199, 0.0108], ["O", 0.1865, 0.1911, 0.9751], ["O", 0.4487, 0.5959, 0.78], ["N", 0.1857, 0.2246, 0.2328], ["O", 0.5325, 0.1816, 0.6296], ["N", 0.4134, 0.5594, 0.0426], ["N", 0.9402, 0.6401, 0.8404], ["O", 0.2799, 0.2277, 0.6514], ["N", 0.6089, 0.9493, 0.0886], ["N", 0.1479, 0.9121, 0.1979], ["O", 0.6204, 0.4223, 0.0522], ["O", 0.2092, 0.6732, 0.1005], ["Ta", 0.6296, 0.3039, 0.5376], ["N", 0.1841, 0.4481, 0.4734], ["Ta", 0.9725, 0.9017, 0.1282], ["Ta", 0.9841, 0.4592, 0.8268], ["Ta", 0.484, 0.1028, 0.4499], ["O", 0.7903, 0.4304, 0.1855], ["O", 0.1118, 0.238, 0.4944], ["O", 0.8157, 0.6111, 0.3538], ["Ta", 0.1026, 0.3458, 0.3633], ["O", 0.3748, 0.0131, 0.5588], ["O", 0.283, 0.3959, 0.0217], ["O", 0.6252, 0.655, 0.9939], ["O", 0.333, 0.1861, 0.4291], ["O", 0.0103, 0.5448, 0.6565], ["O", 0.6407, 0.621, 0.5103], ["O", 0.5267, 0.2704, 0.4191], ["Ga", 0.4865, 0.6426, 0.9282], ["Ga", 0.2917, 0.0775, 0.9459], ["O", 0.7751, 0.2017, 0.065], ["N", 0.4765, 0.3053, 0.8906], ["Ta", 0.1853, 0.3547, 0.629], ["N", 0.4544, 0.0544, 0.2932], ["Ga", 0.7078, 0.8291, 0.7198], ["O", 0.1522, 0.6903, 0.3553], ["Ga", 0.0112, 0.0209, 0.5335], ["Ga", 0.9203, 0.1454, 0.0298], ["Ta", 0.4602, 0.3785, 0.0364], ["Ga", 0.2317, 0.1062, 0.5381], ["N", 0.3374, 0.8127, 0.4243], ["O", 0.9234, 0.1277, 0.8604], ["O", 0.4803, 0.8055, 0.9191], ["O", 0.8506, 0.9792, 0.0411], ["Ga", 0.1213, 0.0754, 0.2635], ["O", 0.9276, 0.8121, 0.2493], ["O", 0.9495, 0.303, 0.3238], ["Ta", 0.5728, 0.5968, 0.6494], ["Ga", 0.4711, 0.9566, 0.1629], ["O", 0.8061, 0.7599, 0.6182]]}, "run_times": ["r²SCAN and HSE06 on the channel's crystal in our DFT code (4 atoms): 11 s on 16 vCPUs (Intel Xeon).", "melt, quench and vibrations of the glass with PET-MAD, 6 runs (114 atoms): 1,334 to 2,526 s each on 4 vCPUs (AMD EPYC, Intel Xeon).", "r²SCAN relaxation of the glass in our DFT code, 6 runs (114 atoms): 153 to 945 s each on 16 vCPUs (Intel Xeon).", "levels of the glass in our DFT code, once with HSE06 and twice with dielectric-dependent PBE0, 6 runs (114 atoms): 460 to 992 s each on 16 vCPUs (Intel Xeon).", "melt and quench of the insulator on the channel with PET-MAD, 10 runs (295 atoms): 1,318 to 2,660 s each on 16 vCPUs (AMD EPYC).", "r²SCAN relaxation of the stack in our DFT code, 10 runs (385 atoms): 457 to 805 s each on 16 vCPUs (Intel Xeon)."]}